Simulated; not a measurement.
{"formula": "LuBiO3", "space_group": "Pnma", "property": "refractive index and optical absorption", "method": {"name": "r²SCAN with spin–orbit coupling, by independent particles, with the shift that would give HSE06's gap without the coupling, and without excitons, local fields or phonons", "program": "dft", "known_error": "In our tests it missed 15 measured gaps of compounds of Tl, Pb or Bi by 0.4 eV on average, mostly too low, and eight refractive indices were 4% too high."}, "notes": ["Each transition is smeared by 0.1 eV, which limits how well an onset is placed.", "r²SCAN puts lutetium's filled 4f level too high, so it may form the valence top here or mix into it, where a real crystal's doesn't.", "The remaining notes are on the crystal's structure and ground state.", "With spin–orbit coupling a gap in r²SCAN is usually too narrow, so it needn't be nearer the real one than the gap without."], "values": {"refractive_index_at_long_wavelengths": 2.32, "electronic_permittivity": 5.4, "refractive_index_at_589_nm": 2.43, "refractive_index_at_589_nm_by_polarisation": {"along a": 2.38, "along b": 2.43, "along c": 2.47}, "birefringence_at_long_wavelengths": 0.083, "birefringence_at_589_nm": 0.093, "abbe_number": 17, "onset_of_direct_absorption_at_1_per_μm_eV": 3.76, "onset_above_band_gap_eV": 0.25, "onset_of_direct_absorption_at_10_per_μm_eV": 3.89, "direct_absorption_at_589_nm_per_μm": 0, "efficiency_of_an_ideal_solar_cell_0.5_μm_thick_by_direct_absorption_percent": 0.5}, "structure": {"cell": {"a": 6.122, "b": 8.282, "c": 5.682}, "sites": [["Lu", "4a", 0, 0, 0], ["Bi", "4c", 0.0333, 0.25, 0.4878], ["O", "4c", 0.4537, 0.25, 0.639], ["O", "8d", 0.1827, 0.5635, 0.6689]], "relaxed_in": "r²SCAN", "starting_structure": "a calculated one from the Open Quantum Materials Database"}, "ground_state": {"method": "r²SCAN", "program": "dft", "energy_above_hull_meV_per_atom": 35, "magnetic_order": "none"}, "notes_on_the_results": {"notes": ["Every transition is moved up by 0.62 eV, which without the coupling would make the least direct gap 3.96 eV, as in HSE06. The coupling narrows r²SCAN's least direct gap by 0.46 eV, to 2.88 eV, which the shift makes 3.50 eV. It narrows r²SCAN's band gap by 0.46 eV, and the same change turns the 3.96 eV in HSE06 into 3.50 eV.", "The polarisations' onsets lie close together: their spread, from where one reaches 1 per μm to where all do, is 0.05 eV.", "Up to 11 eV, the mean ε₂, smoothed, has peaks of 5.2 at 4.8 eV, 6.4 at 6.0 eV and 6.8 at 8.2 eV.", "Without the coupling, by the same functional and shift, absorption would reach 1 per μm at 4.28 eV, which is 0.32 eV above its band gap of 3.96 eV; the spread between polarisations would be 0.15 eV; the index at 589 nm would be 2.36; the Abbe number would be 22.1; a film's efficiency would be 0.0%.", "The remaining notes are on the crystal's structure and ground state.", "Without spin–orbit coupling, a wide gap in r²SCAN of an oxide of Bi is typically within about 10% of the measured edge of absorption."]}, "run_times": {"this_property": ["r²SCAN single point (20 atoms, 36 k-points): 8 s on 4 vCPUs (AMD EPYC).", "HSE06 single point with band energies (20 atoms, 24 k-points, bands at 3 k-points): 52 s on 16 vCPUs (AMD EPYC).", "r²SCAN+SOC single point with band energies (20 atoms, 36 k-points, with a search for the band edges): 6.5 min on 16 vCPUs (AMD EPYC).", "r²SCAN+SOC single point with independent-particle optics (20 atoms, 64 k-points, 512-point k-mesh for the optics, 164 empty bands): 67 min on 16 vCPUs (Intel Xeon).", "r²SCAN single point with independent-particle optics (20 atoms, 64 k-points, 512-point k-mesh for the optics, 82 empty bands): 2.3 min on 16 vCPUs (Intel Xeon).", "r²SCAN single point with independent-particle optics (20 atoms, 72 k-points, 82 empty bands): 7.7 min on 4 vCPUs (AMD EPYC).", "Together these used 21 vCPU-hours."]}}